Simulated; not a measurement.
{"formula": "LaPtAuSn2", "space_group": "P4/nmm", "property": "electric field gradients and quadrupole couplings", "method": {"name": "r²SCAN", "program": "dft", "known_error": "These runs use's own PAW data, which differ from the ground state's."}, "notes": ["The gradients are for atoms at rest. Vzz is the tensor's principal value of largest size. A coupling is the size of eQVzz/h, for the isotope's tabulated quadrupole moment Q (Stone, IAEA, INDC(NDS)-0833, 2021). A site's number counts its element's sites in the structure's order.", "Spin–orbit coupling is left out, which can move the gradients at and beside Pt, Au and Sn. In our tests it moved some heavy elements' by next to nothing, and Bi's in Bi₂Se₃ by over half.", "We haven't compared a gradient at Pt with measurement, so the known error doesn't cover it."], "caution": "Some of these results are doubtful; see the notes after them.", "structure": {"origin_choice": 2, "cell": {"a": 4.649, "c": 10.838}, "sites": [["La", "2c", 0.25, 0.25, 0.2475], ["Pt", "2c", 0.25, 0.25, 0.6215], ["Au", "2a", 0.75, 0.25, 0], ["Sn", "2b", 0.75, 0.25, 0.5], ["Sn", "2c", 0.25, 0.25, 0.8618]], "relaxed_in": "r²SCAN", "starting_structure": "a guess, made by putting other elements into a known structure and scaling its cell"}, "values": {"sites": {"La": {"Vzz_1e21_V_per_m2": 4.29, "asymmetry": 0.0, "isotope": "139La", "quadrupole_coupling_size_MHz": 21.3, "highest_NQR_line_MHz": 4.57}, "Pt": {"Vzz_1e21_V_per_m2": -3.3, "asymmetry": 0.0}, "Au": {"Vzz_1e21_V_per_m2": -14.9, "asymmetry": 0.0, "Vzz_axis": "along c", "isotope": "197Au", "quadrupole_coupling_size_MHz": 197, "highest_NQR_line_MHz": 98.7}, "Sn1": {"Vzz_1e21_V_per_m2": -9.3, "asymmetry": 0.0}, "Sn2": {"Vzz_1e21_V_per_m2": -1.28, "asymmetry": 0.0}}}, "ground_state": {"method": "r²SCAN", "program": "dft", "energy_above_hull_meV_per_atom": 0, "magnetic_order": "none"}, "notes_on_the_results": {"notes": ["By Löwdin's projections in the DFT code, Au's d orbitals hold 9.65 electrons, and dxy + dx²−y² − (dxz + dyz)/2 − dz² is +0.03, with z along the axis of Vzz. These counts move charge from anions to cations, so they compare only between sites with like neighbours, and to about 0.03 electron. A positive imbalance makes Vzz more positive, but uneven p orbitals, which aren't counted, often outweigh it.", "The gradient at Pt is what is left of large parts that cancel.", "The gradient at Au is less sure than the known error says. Those of linear gold(I) were 11 to 38% too small, and those of square-planar gold(III) up to 1.9 mm/s off, most of all where the measured one is near zero.", "At La, Pt, Sn1 and Sn2, a coarser mesh of k-points may change the gradient by up to a quarter, or by 0.04 × 10²¹ V/m² where it is small."]}, "run_times": {"this_property": ["r²SCAN single point with electric field gradients (10 atoms, 1,620 k-points): 70 s on 4 vCPUs (Intel Xeon).", "r²SCAN single point with electric field gradients on a coarser k-mesh as a check (10 atoms, 784 k-points): 90 s on 4 vCPUs (Intel Xeon).", "r²SCAN single point (10 atoms, 384 k-points): 34 s on 4 vCPUs (Intel Xeon).", "Together these used 13 vCPU-minutes."]}}